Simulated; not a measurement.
{"formula": "Ba2Sr5Mg", "space_group": "Pbam", "property": "Bader charges", "method": {"name": "r²SCAN, with Bader's analysis of the density", "program": "our DFT code", "known_error": "In our tests on over 100 crystals, our DFT code's and VASP's mean charges of an element differed by 0.01 e in the median, and by about 0.3 e at most, in perchlorates, where our DFT code's match a calculation with all the electrons."}, "notes": ["Sites are numbered by element in the order of the structure's list, and are given only where an element's atoms differ by 0.05 e or more.", "A Bader charge is not an oxidation state: in a salt it's usually smaller, and in an alloy it also counts how the atoms share the space.", "Our own script averages the atoms' charges, and gives any maximum of the density on a bond between two like atoms of a non-metal or metalloid to those atoms."], "caution": "Some of these results are doubtful; see the notes after them.", "structure": {"cell": {"a": 10.482, "b": 18.816, "c": 4.418}, "sites": [["Ba", "4g", 0.2076, 0.3856, 0], ["Sr", "2b", 0, 0, 0.5], ["Sr", "4g", 0.1975, 0.6148, 0], ["Sr", "4h", 0.006, 0.2243, 0.5], ["Mg", "2d", 0, 0.5, 0.5]], "relaxed_in": "r²SCAN", "starting_structure": "a calculated one from the Alexandria database"}, "values": {"mean_charges_e": null}, "ground_state": {"method": "r²SCAN", "program": "our DFT code", "energy_above_hull_meV_per_atom": 25, "magnetic_order": "ferrimagnetic"}, "notes_on_the_results": {"notes": ["A run for this analysis departs from the ground state's: a moment differs by 0.24 μB. So one of the two isn't converged, or they are in different states. For that reason its figures, which follow, don't count as the crystal's values.", "Bader charges, in e, as each element's mean: Ba +0.52, Sr +0.17 and Mg −1.61.", "The density has maxima away from the nuclei, whose 0.24 electrons per formula unit belong to no atom.", "Where an element's atoms differ, their charges by site are: Sr1 +0.13, Sr2 +0.61 and Sr3 −0.26.", "The atoms' regions have mean volumes, in Å³, of: Ba 48.4, Sr 54.0 and Mg 63.4.", "The remaining notes are on the crystal's structure and ground state.", "DFT often gives a metal weak moments that the real one lacks, so this one's may not be real."]}, "run_times": {"this_property": ["Our DFT code, r²SCAN single point with Bader charges (16 atoms, 108 k-points, spin-polarised): 16 min on 16 vCPUs (AMD EPYC)."]}}